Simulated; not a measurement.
{"fragment": "SiF2CH3", "formula": "SiCH3F2", "face": "Mo₃Si(110)", "about": "Part of a network of reactions for the thermal atomic layer deposition of Mo3Si on itself. The slab was cut from the crystal at rev-vdW-DF2's lattice (a = 4.891 Å), and is 6.7 Å thick, with its lowest 44% of atoms held and Si outermost. In rev-vdW-DF2 it had the lowest surface energy of 15 endings of 5 low-index faces that aren't polar, each in its smallest cell, at chemical potentials midway between those of the film's equilibria with its two neighbouring solids. In rev-vdW-DF2's tests of this slab with Cl, CO and an adatom, a finer k-mesh than the energies' moved an energy of adsorption by up to 0.008 eV (0.5%), a wider cell (where the site was the same) by 0.005 eV (0.3%), and more held layers by 0.05 eV (3.1%), where the percentages are of those energies' mean size.", "method": "Plane-wave PAW DFT. rev-vdW-DF2 made the structures and vibrations, from starts that learned potentials proposed, and r²SCAN+rVV10, optB88-vdW and RPBE are single points on those structures. optB88-vdW is close kin to rev-vdW-DF2, so their agreement shows little, and RPBE has no dispersion, so it binds large fragments too weakly. A star marks what is adsorbed. Each fragment is alone in its cell on a clean face, where a film that grows is crowded and rough. Energies are electronic, with no zero-point energy unless they say so. The slab is Mo48Si24, with its lowest 32 atoms held, in a cell of 1.35 nm² by 25 Å, with a dipole correction. Its k-mesh is 2×2 shifted for structures and 3×3 shifted for energies, which are extrapolated from a Gaussian smearing of 0.2 eV. Each energy had a search for lower electronic states. rev-vdW-DF2's also tested for a magnet, and the other methods have spin only where it found one. Free molecules and solids were relaxed in rev-vdW-DF2 too, in cells and meshes of their own, and each method has one cutoff for them and the slab. Atoms count as bonded within 1.22 times the sum of their covalent radii plus 0.1 Å, and hollows of different stacking aren't told apart. Wavenumbers are with the slab held still, so by the reduced mass the stretch of a bond to one of its atoms is too low, by up to about half where that atom is much the lighter.", "search": "The learned potential PET-MAD relaxed 112 starts, which were made by docking it at random sites. It then tried 64 changes to the lowest. Another learned potential relaxed 144 more starts. DFT relaxed 5 of the proposed structures.", "known_errors": ["Against 9 binding energies of H, O and small molecules on Ru, Rh and Ir, derived from measurements, the mean absolute error was 0.33 eV (29% of the mean size) in rev-vdW-DF2, 0.49 (43%) in r²SCAN+rVV10, 0.33 (29%) in optB88-vdW and 0.29 (25%) in RPBE. In rev-vdW-DF2, all of them were too strong. RPBE's error is mostly that of NH₃ and two alkanes, which it binds too weakly or not at all. In rev-vdW-DF2, 7 differences between them of over 0.2 eV (0.61 on average) were 25% off, and 100% had the right sign. So rev-vdW-DF2 missed our pass mark (0.2 eV and 25%, with differences under 50% off and 85% right in sign). Trends between faces are barely tested. No measured case had a halogen, a precursor or a large ligand, or was on Mo or a compound.", "A random 75 early fragments were searched again, about three times as hard and from another seed. In rev-vdW-DF2 that found a state over 0.1 eV lower (3% of a mean formation energy) in 6 of them, by at most 0.8 eV. The larger ones among them had had about 50 to 65 starts on PET-MAD, where later ones have 112."], "first_starts_that_became_something_else_on_PET-MAD": {"SiFCH3* + F*": 3, "SiCH3* + 2 F*": 1}, "formation_energy_eV": {"reaction": "CH4(g) + SiH4(g) + 2 HF(g) → SiF2CH3* + 3.5 H2(g)", "rev-vdW-DF2": -3.03, "r²SCAN+rVV10": -3.15, "optB88-vdW": -3.18, "RPBE": -2.11, "range": "1.07 eV, 37% of their mean size (0.15 eV without RPBE)", "signs": "agree"}, "in_rev-vdW-DF2": {"bonded": "Si to 1 Mo", "bonds_to_the_slab_Å": {"Si5–Mo(s)": [2.57]}, "own_bonds_Å": {"C1–H2": 1.1, "C1–H3": 1.1, "C1–H4": 1.1, "C1–Si5": 1.88, "Si5–F6": 1.63, "Si5–F7": 1.63}, "bader_charge_e": -0.24, "bader_charges_e": {"C1": -0.7, "H2": 0.01, "H3": 0.03, "H4": 0.01, "Si5": 2.17, "F6": -0.88, "F7": -0.88}, "work_function_eV": {"clean": 4.7, "with_it": 5.18}, "d_band_centre_of_the_bonded_atoms_when_clean_eV": -0.28, "largest_move_of_a_slab_atom_Å": 0.15, "wavenumbers_cm-1": "33 41 48 142 145 163 167 228 293 354 656 735 746 779 812 1221 1394 1399 2935 3016 3018", "poses_and_their_eV_above_it_on_the_structures_mesh": [["Si to 1 Mo", 0.0], ["Si to 1 Mo", 0.04], ["Si to 1 Mo; F to 1 Mo", 0.08], ["Si to 1 Si", 0.19]], "structure_Å": "C1 0.00 0.00 2.98; H2 -1.07 0.04 2.71; H3 0.09 0.13 4.07; H4 0.38 -1.00 2.71; Si5 0.97 1.34 2.10; F6 2.47 1.27 2.74; F7 0.42 2.75 2.73; Mo(s) 0.95 1.30 -0.47"}, "run_times": ["a search for a fragment's poses with the learned potential PET-MAD (79 atoms): 571 s on 16 vCPUs (AMD EPYC).", "relaxations with a learned potential, and not DFT (79 atoms): 26 s on one shared H100.", "rev-vdW-DF2 relaxation of a slab, 6 runs (72 to 79 atoms): 31 to 190 s each on 16 vCPUs (AMD EPYC, Intel Xeon).", "rev-vdW-DF2 single point on a slab, with a search for lower electronic states, 3 runs (72 to 79 atoms): 15 to 371 s each on 16 vCPUs (AMD EPYC).", "r²SCAN+rVV10 single point on a slab, with a search for lower electronic states, 2 runs (72 to 79 atoms): 108 to 227 s each on 16 vCPUs (AMD EPYC).", "optB88-vdW single point on a slab, with a search for lower electronic states, 2 runs (72 to 79 atoms): 43 to 86 s each on 16 vCPUs (AMD EPYC).", "RPBE single point on a slab, with a search for lower electronic states, 2 runs (72 to 79 atoms): 35 to 62 s each on 16 vCPUs (AMD EPYC).", "rev-vdW-DF2 force constants of an adsorbate by finite differences in the DFT code, 2 runs (79 atoms): 389 to 577 s each on 16 vCPUs (AMD EPYC)."]}